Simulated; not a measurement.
{"formula": "Fr2TlCuF6", "space_group": "Fm-3m", "property": "electric field gradients and quadrupole couplings", "method": {"name": "r²SCAN", "program": "dft", "known_error": "In our tests on 74 crystals, none a known magnet or with a U, 83 quadrupole couplings lay typically 10% from the measured ones, but small ones can be far off, and in four salts with nearly degenerate d orbitals Fe's Mössbauer splittings were mostly 1.6 to 3 times too large."}, "notes": ["The gradients are for atoms at rest. Vzz is the tensor's principal value of largest size. A coupling is the size of eQVzz/h, for the isotope's tabulated quadrupole moment Q (Stone, IAEA, INDC(NDS)-0833, 2021).", "Spin–orbit coupling is left out, which can move the gradients at and beside Tl. In our tests it moved some heavy elements' by next to nothing, and Bi's in Bi₂Se₃ by over half.", "We haven't compared a gradient at Fr and Tl with measurement, so the known error doesn't cover it.", "The gradients are those of the magnetic state, whose order, uneven filling of the orbitals or slight distortion can give a site a gradient or an asymmetry that the structure's symmetry forbids. Where it makes a site's atoms differ, the largest is given. An NQR line leaves out the hyperfine field of that order, which would split it.", "The remaining notes are on the crystal's structure and ground state.", "Nearly all the compounds of Fr from which the hull is built are copies of like elements' compounds, so a missing competing phase is likelier than usual.", "r²SCAN can choose the wrong magnetic order, or give one to a crystal that really has none."], "caution": "The crystal's structure or ground state is in some doubt; see the notes after the results.", "values": {"sites": {"Fr": {"Vzz_1e21_V_per_m2": 0.041, "asymmetry": 0.0}, "Tl": {"Vzz_1e21_V_per_m2": -0.64, "asymmetry": 0.0}, "Cu": {"Vzz_1e21_V_per_m2": 0.014, "asymmetry": 0.0, "isotope": "63Cu", "quadrupole_coupling_size_MHz": 0.072, "highest_NQR_line_MHz": 0.036}, "F": {"Vzz_1e21_V_per_m2": 13.2, "asymmetry": 0.0, "Vzz_axis": "along ⟨100⟩ (towards a neighbouring Cu)"}}}, "structure": {"cell": {"a": 9.133}, "sites": [["Fr", "8c", 0.25, 0.25, 0.25], ["Tl", "4a", 0, 0, 0], ["Cu", "4b", 0.5, 0.5, 0.5], ["F", "24e", 0.2898, 0, 0]], "relaxed_in": "r²SCAN", "starting_structure": "a guess, made by putting other elements into another crystal's structure, with its cell estimated from like compounds, by learned potentials and a fit to DFT's volumes"}, "ground_state": {"method": "r²SCAN", "program": "dft", "energy_above_hull_meV_per_atom": 27, "magnetic_order": "antiferromagnetic"}, "notes_on_the_results": {"notes": ["Among the atoms of F, Vzz lies along 3 different directions.", "By Löwdin's projections, F's p orbital along the axis of Vzz holds 1.76 electrons, and the two across it 1.97 each on average. These counts move charge from anions to cations, so they compare only between sites with like neighbours, and to about 0.03 electron. In our tests such counts followed large changes of a gradient, but not always those of about 10%.", "The remaining notes are on the crystal's structure and ground state.", "Without a U, the gap in r²SCAN of a compound with moments on an open d shell can be several times too narrow."]}, "run_times": {"this_property": ["r²SCAN single point with electric field gradients (20 atoms, 108 k-points, spin-polarised): 27 s on 16 vCPUs (Intel Xeon).", "r²SCAN single point (20 atoms, 108 k-points, spin-polarised): 10 s on 16 vCPUs (AMD EPYC).", "Together these used 9.9 vCPU-minutes."]}}